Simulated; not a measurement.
{"material": "amorphous B₃₈N₃₈H₂₄ at 3.210 g/cm³", "nominal_atomic_percent": {"B": 38.0, "H": 24.0, "N": 38.0}, "how_its_cells_were_made": "Learned potentials (NEPs) cooled 6 melts of about 120 atoms (starting temperature 4000 K) at 140 to 560 K/ps, at the stated density. Of several coolings of each, the amorphous one of lowest energy was annealed by the learned potential PET-MAD. The amorphous ones were 5 from NEP89. VASP, in r²SCAN+rVV10 without spin, then relaxed each glass's atoms at 0 K. Springs hindered gas molecules from forming while it was hot. The density is an input. So fast a quench leaves far more dangling bonds than a real film has, and the composition may really crystallise or unmix.", "remarks": ["Some of these results are doubtful; see the notes after them."], "cell": "Number 4 of 5. One cell's values scatter about the glass's.", "atoms_in_the_cell": {"B": 45, "H": 28, "N": 45}, "structure": {"method": "A learned potential's quench, last relaxed in r²SCAN+rVV10 by our DFT code.", "cubic_cell_side_angstrom": 8.398, "positions_angstrom": {"B": [[1.04, 0.42, 7.1], [1.42, 2.41, 4.72], [5.75, 0.42, 7.03], [4.4, 3.8, 7.48], [4.9, 4.99, 1.06], [4.89, 6.21, 7.15], [0.03, 0.24, 2.96], [0.24, 4.12, 6.65], [7.81, 7.99, 5.42], [4.74, 7.68, 5.09], [0.1, 5.52, 5.76], [6.17, 2.36, 8.35], [2.48, 0.52, 5.08], [6.33, 7.52, 3.81], [3.62, 4.09, 3.03], [1.87, 6.92, 2.61], [5.73, 3.42, 3.83], [6.25, 5.48, 5.26], [7.92, 3.55, 4.57], [2.54, 4.03, 0.59], [6.25, 1.45, 4.67], [1.05, 3.24, 2.58], [1.71, 0.08, 0.94], [7.34, 6.84, 7.31], [3.2, 6.58, 0.63], [6.33, 7.95, 1.91], [7.15, 6.28, 1.26], [3.76, 8.39, 1.42], [7.3, 4.43, 2.01], [6.68, 4.59, 7.9], [0.15, 2.97, 0.28], [7.72, 0.68, 0.35], [4.08, 4.19, 5.54], [7.03, 2.04, 2.27], [8.26, 6.16, 3.67], [2.49, 5.54, 6.86], [0.7, 5.44, 0.11], [7.63, 1.84, 6.54], [2.41, 2.33, 6.82], [4.18, 2.25, 0.96], [1.77, 4.79, 4.54], [2.19, 7.11, 4.97], [5.7, 7.37, 0.49], [3.19, 8.02, 7.07], [2.24, 1.26, 2.77]], "H": [[1.32, 2.05, 2.37], [5.44, 1.29, 7.94], [0.29, 7.39, 0.37], [3.46, 8.01, 3.52], [4.48, 2.15, 2.79], [1.91, 4.99, 2.25], [1.26, 6.33, 1.8], [2.11, 2.07, 0.44], [7.81, 4.99, 6.51], [1.4, 8.27, 4.9], [6.07, 3.69, 5.82], [0.14, 1.18, 3.61], [3.6, 5.62, 4.35], [4.96, 0.62, 3.29], [6.37, 4.19, 2.94], [4.28, 2.12, 6.13], [3.93, 6.37, 2.54], [6.67, 8.01, 5.65], [0.59, 1.68, 4.89], [6.0, 7.08, 2.7], [0.77, 7.18, 6.58], [1.28, 7.72, 7.29], [3.49, 2.16, 4.15], [5.89, 2.47, 6.49], [5.14, 5.49, 3.13], [4.03, 1.72, 8.33], [5.68, 3.37, 1.61], [1.58, 2.71, 5.97]], "N": [[3.97, 5.08, 6.73], [5.82, 3.48, 7.51], [4.53, 5.05, 2.44], [3.39, 7.85, 4.51], [0.74, 0.57, 0.16], [7.92, 3.14, 5.95], [5.5, 0.37, 4.11], [8.31, 4.29, 8.07], [7.81, 7.59, 3.9], [1.46, 6.23, 3.96], [1.78, 2.84, 8.27], [3.24, 4.67, 4.39], [3.26, 7.02, 2.1], [6.32, 5.78, 6.91], [1.43, 8.38, 2.44], [6.41, 4.95, 0.91], [4.67, 7.82, 6.62], [7.89, 5.66, 2.38], [3.72, 2.92, 6.39], [5.76, 2.39, 1.38], [4.45, 2.89, 3.45], [2.9, 7.95, 0.18], [0.95, 3.6, 4.0], [5.52, 4.16, 5.1], [8.13, 3.13, 1.8], [7.4, 0.6, 1.89], [8.38, 0.69, 6.19], [3.97, 3.78, 0.5], [2.24, 4.03, 2.09], [4.64, 6.27, 0.23], [2.52, 1.66, 4.18], [6.72, 8.07, 7.88], [3.31, 1.36, 1.83], [2.46, 0.86, 6.56], [7.55, 2.01, 8.09], [1.43, 4.82, 6.03], [5.16, 0.01, 1.28], [7.63, 5.14, 4.63], [2.52, 6.86, 6.33], [8.19, 6.53, 0.17], [2.17, 5.44, 0.04], [6.16, 1.52, 6.07], [6.89, 2.44, 3.82], [8.28, 6.84, 6.18], [5.55, 6.54, 4.57]]}}, "density": {"method": "It's an input.", "g_per_cm3": 3.21}, "pressure": {"method": "The static pressure at that density, in r²SCAN+rVV10 by our DFT code.", "known_error": "It was within 1.5 GPa of VASP's in 19 films. It depends on the quench, and isn't a prediction of a deposited film's stress.", "caution": "Some of these results are doubtful; see the notes after them.", "gpa": 45.2, "notes_on_the_results": {"caution": ["At this density the quenched network is strongly compressed, so the values below aren't those of a film that is free of stress."]}}, "thermal_conductivity": {"method": "Calculated by the harmonic theory of Allen and Feldman, in r²SCAN+rVV10 without spin, by our plane-wave PAW DFT code. That relaxed the cell's atoms again at its volume, to 0.003 eV/Å, and found its force constants by perturbation theory, at 500 eV and the k-point (¼, ¼, ¼). They were interpolated to 4×4×4 wavevectors, with the long-ranged forces of the Born charges. A mode's diffusivity sums its couplings to the others by the heat flux, and we gave that sum's delta function a Gaussian's standard deviation of 2.7 meV, which is four spacings of the lower half of the modes. The modes have Bose–Einstein statistics, and the structure is frozen at every temperature. Anharmonicity, the long free paths of sound waves, any electrons' heat and a film's interfaces are left out.", "known_error": "It failed its check, and can read far too low. For 17 films of silicon nitride, silicon and carbon at room temperature, it gave a median 0.7 of the measured value, and 0.4 to 1.0 for eight in ten. It told them apart no better than one constant does. Hydrogenated silicon came out at a third of the measured value, and a bulk diamond-like carbon at under a tenth. Three carbon films read 0.8 to 1.5 at room temperature, and 0.4 to 0.9 at 100 K.", "cautions": ["Some of these results are doubtful; see the notes after them."], "at_300_k_w_per_m_k": 2.26, "along_x_y_and_z_at_300_k_w_per_m_k": [2.31, 2.15, 2.32], "by_temperature_w_per_m_k": {"100 K": 0.514, "150 K": 0.992, "200 K": 1.47, "250 K": 1.89, "300 K": 2.26, "400 K": 2.82, "500 K": 3.2, "600 K": 3.45}, "notes_on_the_results": {"cautions": ["In this cell, the Bragg reflections are near or over our limit for a glass, so there may be some crystalline order.", "In this cell, halving or doubling the Gaussian changes the value at 300 K by 18%.", "In this cell, halving or doubling the Gaussian changes the value at 100 K by 51%."]}}, "dielectric_response": {"method": "Perturbation theory in r²SCAN+rVV10 by our DFT code, on a shifted 2×2×2 mesh, with the ions' part from the harmonic modes at Γ. One soft mode can dominate that part in a cell.", "known_error": "These weren't checked against measurements, and defect levels in a quenched cell's gap can inflate them. In 16 cells the electronic constant was a median 7% above that of a method in VASP, and the static one 11%.", "electronic_dielectric_constant": 4.95, "static_dielectric_constant": 8.67, "mean_born_charges_e": {"B": 1.97, "H": 0.16, "N": -2.07}}, "notes_on_the_results": {"remarks": ["1 of the 6 melts ended with crystallites or stacked layers, and is left out."]}, "run_times": ["r²SCAN+rVV10 relaxation, perturbation theory with a field and Allen–Feldman sums in our DFT code (118 atoms): 311 s on 16 vCPUs (AMD EPYC)."]}